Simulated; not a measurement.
{"film": "amorphous In–Ga oxide (In:Ga = 1:1)", "defect": "one added H", "series": "Added H atoms in amorphous In–Ga oxide (In:Ga = 1:1), from site to site", "method": "Plane-wave PAW DFT in our DFT code, at the one k-point (¼, ¼, ¼) and at the film's own fixed lattice. r²SCAN found the structures, with the middle of a smooth cutoff at 330 eV in the searches and then at 540 eV. HSE06, DD-PBE0 and HISS are single points at those structures, at 510 eV. DD-PBE0 has 1/ε∞ = 0.275 of exact exchange, by the film's calculated ε∞, and HISS is a double range-separated hybrid. An even number of electrons was relaxed without spin, and then tested for a lower magnetic state in r²SCAN, but in the hybrids only at saddles with a narrow gap. \"HSE06, relaxed\" is no single point, but has each structure converged again in HSE06. At each charge DFT relaxed starting structures about the site, and for a full shell that stayed there a learned potential proposed more. The lowest form at the site was taken, which needn't be the lowest in the cell. Where hops were searched, it then settled, step by step, into any lower minimum that it reaches with its electrons kept, either over less than 0.2 eV or, if that minimum is no hop away, by a way no higher than its lowest hop. Values are for the settled form unless they say otherwise. H was searched throughout one sphere, of radius 3.5 Å about an O, so its forms lie at different places. At +1 it's a hydroxyl. At −1 it was searched as H⁻ on metal, and separately as a hydroxyl beside two electrons that metals trap within 4.2 Å of the H, and a level takes the lower of those in each method unless it says otherwise. That second search mostly began by drawing two metals together as the O between them made way. It had no learned potential, hops or settling, so how fast its form arises is unknown, and charge 0 wasn't started from it. A hop moves an O or H by over 1.5 Å to another site, or changes what an H is bonded to. It keeps any trapped electrons at every minimum and saddle on its way, and in r²SCAN has a barrier back of at least 0.15 eV. Its barrier is r²SCAN's highest saddle over the start, with no zero-point energy or correction for images. Where it has several, those within 0.1 eV of that one were tested too, and some lower ones, as where its prefactor is large. Its rate adds the waiting time over any of them that lengthens the wait by a quarter or more in some method. An untested one may still be the slowest. A rate is along that one way, and counts no time in any minimum but the start. A hop's end may fall further. A single hop may be undone, so these aren't the activation energies of diffusion. Climbing-image nudged elastic bands (NEBs) ran towards the likeliest neighbouring minima. A saddle was sought at each hump, and any that converged was relaxed down both sides, until saddles, or NEBs with no hump, joined the two ends, or a few rounds had run. The lowest hops found are given, with each sort of end in turn. Rates are from harmonic transition-state theory with quantum modes and no thermal expansion, times Skodje and Truhlar's tunnelling factor for a parabolic barrier. A prefactor is one saddle's rate divided by exp(−barrier/kT), so it includes the zero-point energy, which the barrier leaves out. Every method's rate has r²SCAN's prefactor, in which any other mode within 15 cm⁻¹ of zero counts as 15. The modes are the whole cell's, at the lower cutoff. Structures and charges are r²SCAN's. In, Ga and Zn count as bonded to O within 2.65, 2.35 and 2.5 Å, and to H within 2.45, 2.2 and 2.25. A bond to O is broken or made if it passes that by 0.15 Å on both sides. Coordinates are in Å from the O, the vacant site, the H or the middle of two H.", "film's_making": "The film is modelled by 8 cubic, periodic and stoichiometric cells of 180 atoms, with no surface and no hydrogen of their own. A learned potential cooled each from a melt, at 10 K/ps from 1,900 to 700 K, at no pressure. r²SCAN relaxed the cells to zero pressure, though a cube keeps a shear stress of about 1 GPa, and aged them: it put a vacancy (neutral, and +2) or a proton at each O, or a hydride beside each metal atom, relaxed, undid that and relaxed again, and kept any form that was over 0.04 eV lower with no O–O or metal–metal bond. A wider search can still find lower ones. A sputtered or ALD film isn't made so, and its structure may differ.", "known_errors": "At 34 sites r²SCAN's search was repeated with twice the effort and another seed. Of their 50 lowest barriers, 37 stayed within 0.05 eV. The rest moved by a median of 24%, and three several-fold, mostly as the defect began in another form. At the full cutoff and with opposite finite differences, 12 hops' r²SCAN prefactors moved by 0.08 of a decade (root mean square; 20%), but the harmonic approximation itself wasn't tested. Converged again in cells eight times as large, in r²SCAN at the lower cutoff, 61 barriers moved by 0.10 eV (root mean square; 12% of their mean), and most where the defect rearranges the film widely. Nine more had saddles whose filled level lay over r²SCAN's conduction edge or within 0.3 eV of it, and at least four of those ionised. Even with their electrons kept at the defect, the nine fell by 25% on average (17% in HSE06 at those structures), and two by over 75%. At the same structures, 31 r²SCAN barriers differed in VASP by 0.05 eV (root mean square; 6%). Against the RPA at the same structures, 36 barriers of defects with H were on average 12% lower in r²SCAN, and 7 to 8% in HSE06 and DD-PBE0, while HISS's scattered by 12%. For 24 of bare vacancies, the root mean square difference was 5% in HSE06 and DD-PBE0, 10% in r²SCAN and 14% in HISS. ", "lab_check": "We found no measurement of single hops in a film, or of H⁻'s, so only H⁺'s long-range diffusion was tested. For H⁺ in crystalline In₂O₃, HSE06's diffusivity at 450 °C was 6 times the measured one, within our bar of 30 times, but its activation energy was 44% (0.21 eV) too high, which misses our bar of 25%. In amorphous InGaZnO₄, HSE06's diffusivity (a geometric mean of eight cells) was off from four measured ones by a factor of 12 (from the logarithms' root mean square), within the bar of 30, being about 12 times too low at 100 °C and 19 times too high at 400. Its activation energy was 54% (0.44 eV) over the slope through those four, which misses the bar of 25%, and the other methods' were 46 to 68% over. The search was widened after the first comparison, in which HSE06 had a factor of 14 and 61%. The four are from one study, by way of a later paper's figure, of films rich in H whose ratio we took to be 1:1:1, and don't lie on one line: deuterium's slope up to 200 °C is 0.89 eV, and H's from 300 °C is 1.29. In crystalline ZnO, where we set no bar as measured slopes disagree, HSE06's diffusivity at 300 °C was about 85 times two measured ones, which traps may lower. Models of films' anneals and transistors' drift that were built on like calculations have missed their tests against measurements.", "cell": {"atoms": "In36 Ga36 O108", "side_Å": 13.2, "film's_density_g/cm³": 6.02}, "site": "cell 3, site 133, an O that was chosen at random, apart from its cell's others", "charges": [{"charge": "+1", "start": {"hydrogen_is": "a hydroxyl", "hydrogen": [{"nearest_O_Å": 0.982, "next_O_Å": 1.79, "between_those_O_Å": 2.62, "nearest_O's_metals": "In at 2.13 Å (6 O), In at 2.13 Å (5 O)", "Bader_charge_e": 0.63}]}, "search": "14 relaxations at neighbouring places, 29 NEBs and 28 saddles", "hops": [{"hop": "the proton moves to another O", "saddles_on_the_way": 1, "H_moves_Å": [1.21], "film's_change": {"furthest_move": "O by 0.63 Å", "move_over_0.5_Å": "3 O", "bonds_broken": "2 In–O", "bonds_made": "2 Ga–O"}, "saddle": {"its_unstable_mode_moves_most": "H", "hydrogen": [{"nearest_O_Å": 1.141, "next_O_Å": 1.31, "between_those_O_Å": 2.35, "nearest_O's_metals": "Ga at 1.85 Å (4 O), Ga at 1.89 Å (4 O)", "Bader_charge_e": 0.63}], "atoms_within_3.5_Å_of_the_moving_H_xyz": "H 0.00 0.00 0.00; O 0.37 0.18 1.07; O 0.26 0.05 -1.28; Ga 1.94 0.77 0.20; Ga -0.30 1.50 2.18; In 0.00 1.91 -2.17; O 1.70 2.41 -0.63; In 0.58 -1.59 -2.59; O 3.07 -0.15 -0.89; O -0.20 -2.94 1.27; O -0.40 3.17 1.32", "imaginary_wavenumber_cm⁻¹": 720}, "end": {"hydrogen_is": "a hydroxyl", "hydrogen": [{"nearest_O_Å": 0.971, "next_O_Å": 2.18, "between_those_O_Å": 2.56, "nearest_O's_metals": "Ga at 1.89 Å (4 O), Ga at 1.99 Å (5 O)", "Bader_charge_e": 0.62}]}, "end_over_the_start_eV": {"r²SCAN": 0.06, "HSE06": 0.1, "DD-PBE0": 0.12, "HISS": 0.22, "HSE06, relaxed": 0.09}, "barrier_eV": {"r²SCAN": 0.33, "HSE06": 0.35, "DD-PBE0": 0.36, "HISS": 0.45, "HSE06, relaxed": 0.34}, "barrier's_range_across_methods": {"eV": 0.12, "percent_of_their_mean": 32}, "zero-point_change_eV": -0.11, "rates": {"100 °C": {"prefactor_THz": 160.0, "log10_of_the_rate_per_second": {"r²SCAN": 9.7, "HSE06": 9.5, "DD-PBE0": 9.3, "HISS": 8.1, "HSE06, relaxed": 9.5}, "range_in_decades": 1.6, "H's_rate_over_D's": 3.6}, "250 °C": {"prefactor_THz": 55.0, "log10_of_the_rate_per_second": {"r²SCAN": 10.5, "HSE06": 10.4, "DD-PBE0": 10.2, "HISS": 9.4, "HSE06, relaxed": 10.4}, "range_in_decades": 1.1, "H's_rate_over_D's": 2.5}, "400 °C": {"prefactor_THz": 32.0, "log10_of_the_rate_per_second": {"r²SCAN": 11.0, "HSE06": 10.9, "DD-PBE0": 10.8, "HISS": 10.2, "HSE06, relaxed": 10.9}, "range_in_decades": 0.9, "H's_rate_over_D's": 2.1}}}, {"hop": "the proton moves to another O", "saddles_on_the_way": 1, "H_moves_Å": [2.5], "film's_change": {"furthest_move": "O by 0.52 Å", "move_over_0.5_Å": "1 O", "bonds_broken": "1 Ga–O", "bonds_made": "2 Ga–O"}, "saddle": {"its_unstable_mode_moves_most": "H", "hydrogen": [{"nearest_O_Å": 1.137, "next_O_Å": 1.32, "between_those_O_Å": 2.42, "nearest_O's_metals": "Ga at 1.87 Å (4 O), In at 2.20 Å (6 O), In at 2.49 Å (6 O)", "Bader_charge_e": 0.59}], "atoms_within_3.5_Å_of_the_moving_H_xyz": "H 0.00 0.00 0.00; O -0.28 -0.42 -1.02; O 0.71 0.21 1.09; In 1.56 -1.49 0.28; Ga -2.13 -0.22 -1.04; In 0.82 2.21 0.63; O -2.48 -0.46 0.81; In 1.10 0.47 -2.48; O 1.04 2.19 -1.41; O -1.32 2.35 0.80; O -0.17 -2.74 0.99; O 2.82 -0.38 -1.10; Ga -1.80 -2.04 1.58; O -2.40 1.45 -1.75", "imaginary_wavenumber_cm⁻¹": 461}, "end": {"hydrogen_is": "a hydroxyl", "hydrogen": [{"nearest_O_Å": 0.976, "next_O_Å": 2.04, "between_those_O_Å": 2.74, "nearest_O's_metals": "Ga at 1.94 Å (4 O), In at 2.31 Å (6 O), In at 2.33 Å (6 O)", "Bader_charge_e": 0.58}]}, "end_over_the_start_eV": {"r²SCAN": 0.7, "HSE06": 0.83, "DD-PBE0": 0.85, "HISS": 1.0, "HSE06, relaxed": 0.82}, "barrier_eV": {"r²SCAN": 0.94, "HSE06": 1.01, "DD-PBE0": 1.03, "HISS": 1.15, "HSE06, relaxed": 1.0}, "barrier's_range_across_methods": {"eV": 0.21, "percent_of_their_mean": 20}, "zero-point_change_eV": -0.1, "rates": {"100 °C": {"prefactor_THz": 150.0, "log10_of_the_rate_per_second": {"r²SCAN": 1.5, "HSE06": 0.6, "DD-PBE0": 0.2, "HISS": -1.3, "HSE06, relaxed": 0.7}, "range_in_decades": 2.8, "H's_rate_over_D's": 2.7}, "250 °C": {"prefactor_THz": 62.0, "log10_of_the_rate_per_second": {"r²SCAN": 4.7, "HSE06": 4.1, "DD-PBE0": 3.9, "HISS": 2.7, "HSE06, relaxed": 4.2}, "range_in_decades": 2.0, "H's_rate_over_D's": 2.1}, "400 °C": {"prefactor_THz": 38.0, "log10_of_the_rate_per_second": {"r²SCAN": 6.5, "HSE06": 6.1, "DD-PBE0": 5.9, "HISS": 5.0, "HSE06, relaxed": 6.1}, "range_in_decades": 1.5, "H's_rate_over_D's": 1.8}}}, {"hop": "the proton moves to another O", "saddles_on_the_way": 1, "H_moves_Å": [4.09], "film's_change": {"furthest_move": "O by 0.70 Å", "move_over_0.5_Å": "2 O", "bonds_broken": "3 In–O", "bonds_made": "3 Ga–O"}, "saddle": {"its_unstable_mode_moves_most": "H", "hydrogen": [{"nearest_O_Å": 1.208, "next_O_Å": 1.27, "between_those_O_Å": 2.44, "nearest_O's_metals": "In at 2.32 Å (6 O), In at 2.36 Å (6 O), In at 2.38 Å (6 O), In at 2.45 Å (6 O)", "Bader_charge_e": 0.57}], "atoms_within_3.5_Å_of_the_moving_H_xyz": "H 0.00 0.00 0.00; O 0.50 -0.49 -0.99; O -0.72 0.15 1.03; In -1.09 -1.77 0.19; In 2.24 0.70 0.11; In -1.44 2.05 0.52; O 1.70 -0.16 1.99; O 1.12 2.48 -0.40; O -1.25 1.95 -1.51; O -2.46 -0.83 -1.14; In -1.24 0.22 -2.56; Ga 0.28 0.66 2.87; O 0.18 2.40 2.16; O 0.37 -2.88 1.46; O 3.19 -1.08 -0.34; In 2.15 -1.73 -2.05", "imaginary_wavenumber_cm⁻¹": 1066}, "end": {"hydrogen_is": "a hydroxyl", "hydrogen": [{"nearest_O_Å": 0.982, "next_O_Å": 1.88, "between_those_O_Å": 2.83, "nearest_O's_metals": "In at 2.26 Å (6 O), In at 2.27 Å (6 O), In at 2.33 Å (6 O)", "Bader_charge_e": 0.59}]}, "end_over_the_start_eV": {"r²SCAN": 0.62, "HSE06": 0.7, "DD-PBE0": 0.72, "HISS": 0.87, "HSE06, relaxed": 0.67}, "barrier_eV": {"r²SCAN": 1.31, "HSE06": 1.38, "DD-PBE0": 1.41, "HISS": 1.54, "HSE06, relaxed": 1.38}, "barrier's_range_across_methods": {"eV": 0.24, "percent_of_their_mean": 17}, "zero-point_change_eV": -0.13, "rates": {"100 °C": {"prefactor_THz": 910.0, "log10_of_the_rate_per_second": {"r²SCAN": -2.7, "HSE06": -3.7, "DD-PBE0": -4.1, "HISS": -5.9, "HSE06, relaxed": -3.7}, "range_in_decades": 3.2, "H's_rate_over_D's": 5.1}, "250 °C": {"prefactor_THz": 230.0, "log10_of_the_rate_per_second": {"r²SCAN": 1.8, "HSE06": 1.0, "DD-PBE0": 0.8, "HISS": -0.5, "HSE06, relaxed": 1.0}, "range_in_decades": 2.3, "H's_rate_over_D's": 3.0}, "400 °C": {"prefactor_THz": 120.0, "log10_of_the_rate_per_second": {"r²SCAN": 4.3, "HSE06": 3.7, "DD-PBE0": 3.5, "HISS": 2.5, "HSE06, relaxed": 3.7}, "range_in_decades": 1.8, "H's_rate_over_D's": 2.4}}}]}, {"charge": "−1", "start": {"hydrogen_is": "H on metal", "hydrogen": [{"nearest_O_Å": 2.583, "its_metals": "In at 1.77 Å (4 O)", "Bader_charge_e": -0.41}]}, "search": "22 relaxations at neighbouring places, 13 NEBs and 15 saddles", "ionising": "It can give electrons to the conduction band, as it becomes a hydroxyl. In r²SCAN the lowest such way found has its top 0.74 eV over the start. That is only an upper bound, and has no rate, since the band lies well over its true edge at this k-point.", "hops": [{"hop": "H moves among the metals", "saddles_on_the_way": 2, "at_the_highest": "a rearrangement on the way", "H_moves_Å": [2.4], "film's_change": {"furthest_move": "O by 1.41 Å", "move_over_0.5_Å": "4 O and 1 In", "bonds_broken": "2 In–O and 1 Ga–O", "bonds_made": "3 In–O"}, "saddle": {"its_unstable_mode_moves_most": "H", "hydrogen": [{"nearest_O_Å": 2.475, "its_metals": "In at 1.86 Å (5 O)", "Bader_charge_e": -0.46}], "atoms_within_3.5_Å_of_the_moving_H_xyz": "H 0.00 0.00 0.00; In 0.24 -1.84 0.12; Ga -0.29 2.25 -0.66; O 1.77 -1.06 1.37; O 0.30 1.23 -2.14; O -0.16 2.25 1.21; O -2.09 1.40 -0.75; O -1.87 -1.62 0.88; Ga -2.66 -0.04 0.29; O -0.19 -1.82 -1.96; In 1.37 0.93 2.11; Ga -0.50 -0.22 -2.85; O -0.19 -0.02 3.14", "imaginary_wavenumber_cm⁻¹": 15}, "end": {"hydrogen_is": "H on metal", "hydrogen": [{"nearest_O_Å": 2.331, "its_metals": "Ga at 1.68 Å (4 O), In at 2.11 Å (5 O)", "Bader_charge_e": -0.47}]}, "end_over_the_start_eV": {"r²SCAN": 0.48, "HSE06": 0.53, "DD-PBE0": 0.56, "HISS": 0.68, "HSE06, relaxed": 0.53}, "barrier_eV": {"r²SCAN": 0.66, "HSE06": 0.69, "DD-PBE0": 0.72, "HISS": 0.82}, "barrier's_range_across_methods": {"eV": 0.16, "percent_of_their_mean": 22}, "zero-point_change_eV": -0.03, "rates": {"100 °C": {"prefactor_THz": 31.0, "log10_of_the_rate_per_second": {"r²SCAN": 4.5, "HSE06": 4.2, "DD-PBE0": 3.8, "HISS": 2.4}, "range_in_decades": 2.2, "H's_rate_over_D's": 1.1}, "250 °C": {"prefactor_THz": 27.0, "log10_of_the_rate_per_second": {"r²SCAN": 7.1, "HSE06": 6.8, "DD-PBE0": 6.5, "HISS": 5.5}, "range_in_decades": 1.5, "H's_rate_over_D's": 1.1}, "400 °C": {"prefactor_THz": 26.0, "log10_of_the_rate_per_second": {"r²SCAN": 8.5, "HSE06": 8.3, "DD-PBE0": 8.1, "HISS": 7.3}, "range_in_decades": 1.2, "H's_rate_over_D's": 1.0}}, "notes": ["At the saddle, a run in relaxed HSE06 failed."]}, {"hop": "H moves among the metals", "saddles_on_the_way": 2, "H_moves_Å": [2.84], "film's_change": {"furthest_move": "O by 1.42 Å", "move_over_0.5_Å": "4 O", "bonds_broken": "3 In–O and 2 Ga–O", "bonds_made": "2 In–O and 1 Ga–O"}, "saddle": {"its_unstable_mode_moves_most": "H", "hydrogen": [{"nearest_O_Å": 2.323, "its_metals": "In at 1.81 Å (5 O)", "Bader_charge_e": -0.42}], "atoms_within_3.5_Å_of_the_moving_H_xyz": "H 0.00 0.00 0.00; In -0.50 -1.61 0.65; O -0.58 1.53 -1.65; O 0.95 -0.87 2.11; O -1.43 -1.64 -1.33; Ga -1.37 0.00 -2.22; Ga -1.11 2.52 -0.12; O 2.46 -1.65 -0.38; O -2.36 -1.05 1.57; In 0.63 1.16 2.76; O -0.99 2.34 1.75; In 1.44 2.27 -1.75; O -2.88 1.62 -0.20; Ga 2.55 -1.49 1.50; O 0.65 3.34 -0.24", "imaginary_wavenumber_cm⁻¹": 128}, "end": {"hydrogen_is": "H on metal", "hydrogen": [{"nearest_O_Å": 2.388, "its_metals": "Ga at 1.75 Å (4 O), In at 2.01 Å (5 O)", "Bader_charge_e": -0.47}]}, "end_over_the_start_eV": {"r²SCAN": 0.04, "HSE06": 0.02, "DD-PBE0": 0.02, "HISS": 0.0, "HSE06, relaxed": 0.01}, "barrier_eV": {"r²SCAN": 0.73, "HSE06": 0.71, "DD-PBE0": 0.72, "HISS": 0.72, "HSE06, relaxed": 0.71}, "barrier's_range_across_methods": {"eV": 0.02, "percent_of_their_mean": 2}, "zero-point_change_eV": -0.01, "other_saddles_that_slow_it": [{"over_r²SCAN's_highest_eV": {"r²SCAN": -0.1, "HSE06": -0.05, "DD-PBE0": -0.03, "HISS": 0.05}, "imaginary_wavenumber_cm⁻¹": 81, "zero-point_change_eV": -0.04, "prefactor_THz": {"100 °C": 130.0, "250 °C": 110.0, "400 °C": 100.0}}], "rates": {"100 °C": {"prefactor_THz": 56.0, "log10_of_the_rate_per_second": {"r²SCAN": 3.9, "HSE06": 4.1, "DD-PBE0": 4.0, "HISS": 3.5, "HSE06, relaxed": 4.1}, "range_in_decades": 0.6, "H's_rate_over_D's": 1.2}, "250 °C": {"prefactor_THz": 57.0, "log10_of_the_rate_per_second": {"r²SCAN": 6.7, "HSE06": 6.8, "DD-PBE0": 6.7, "HISS": 6.4, "HSE06, relaxed": 6.8}, "range_in_decades": 0.4, "H's_rate_over_D's": 1.1}, "400 °C": {"prefactor_THz": 58.0, "log10_of_the_rate_per_second": {"r²SCAN": 8.3, "HSE06": 8.3, "DD-PBE0": 8.3, "HISS": 8.0, "HSE06, relaxed": 8.3}, "range_in_decades": 0.3, "H's_rate_over_D's": 1.1}}, "notes": ["Its rates, and H's over D's (in r²SCAN), count the other saddle given too, while the barrier and the prefactor beside them are those of r²SCAN's highest alone. A height over it is from single points at both saddles, as the search left them, with spin tested only at a narrow gap. Relaxed HSE06 takes HSE06's."]}, {"hop": "H moves among the metals", "saddles_on_the_way": 1, "H_moves_Å": [3.33], "film's_change": {"furthest_move": "O by 1.46 Å", "move_over_0.5_Å": "4 O", "bonds_broken": "3 In–O and 1 Ga–O", "bonds_made": "3 In–O"}, "saddle": {"its_unstable_mode_moves_most": "H", "hydrogen": [{"nearest_O_Å": 2.413, "its_metals": "In at 1.87 Å (5 O), In at 2.22 Å (6 O)", "Bader_charge_e": -0.46}], "atoms_within_3.5_Å_of_the_moving_H_xyz": "H 0.00 0.00 0.00; In -0.08 1.66 -0.85; In 1.92 -0.56 -0.95; O 0.96 -2.20 0.30; O 2.07 1.33 -0.01; O 0.33 0.45 -2.53; O -2.22 1.10 -0.88; O -0.83 -1.10 2.34; Ga 0.86 -1.83 2.12; Ga 1.98 1.23 1.77; O -1.04 3.08 0.26; O 2.00 -0.47 2.54; O 0.54 2.07 2.56; In -2.19 -2.25 1.28; O -2.72 -1.92 -0.70; Ga -2.99 -0.33 -1.63; O 1.33 -2.14 -2.36; Ga 0.04 -3.38 -0.81", "imaginary_wavenumber_cm⁻¹": 81}, "end": {"hydrogen_is": "H on metal", "hydrogen": [{"nearest_O_Å": 2.352, "its_metals": "In at 1.92 Å (5 O), In at 1.98 Å (5 O)", "Bader_charge_e": -0.47}]}, "end_over_the_start_eV": {"r²SCAN": 0.27, "HSE06": 0.16, "DD-PBE0": 0.15, "HISS": 0.05, "HSE06, relaxed": 0.16}, "barrier_eV": {"r²SCAN": 0.85, "HSE06": 0.77, "DD-PBE0": 0.78, "HISS": 0.76, "HSE06, relaxed": 0.77}, "barrier's_range_across_methods": {"eV": 0.09, "percent_of_their_mean": 11}, "zero-point_change_eV": 0.0, "rates": {"100 °C": {"prefactor_THz": 8.0, "log10_of_the_rate_per_second": {"r²SCAN": 1.4, "HSE06": 2.5, "DD-PBE0": 2.4, "HISS": 2.6, "HSE06, relaxed": 2.5}, "range_in_decades": 1.2, "H's_rate_over_D's": 1.1}, "250 °C": {"prefactor_THz": 8.8, "log10_of_the_rate_per_second": {"r²SCAN": 4.8, "HSE06": 5.5, "DD-PBE0": 5.5, "HISS": 5.6, "HSE06, relaxed": 5.6}, "range_in_decades": 0.9, "H's_rate_over_D's": 1.1}, "400 °C": {"prefactor_THz": 9.1, "log10_of_the_rate_per_second": {"r²SCAN": 6.6, "HSE06": 7.2, "DD-PBE0": 7.2, "HISS": 7.3, "HSE06, relaxed": 7.2}, "range_in_decades": 0.7, "H's_rate_over_D's": 1.0}}}, {"hop": "H moves among the metals, but ends on the same ones", "saddles_on_the_way": 1, "H_moves_Å": [3.68], "film's_change": {"furthest_move": "O by 1.54 Å", "move_over_0.5_Å": "2 O", "bonds_broken": "1 In–O and 1 Ga–O", "bonds_made": "3 In–O"}, "saddle": {"its_unstable_mode_moves_most": "H", "hydrogen": [{"nearest_O_Å": 2.176, "its_metals": "In at 1.68 Å (4 O)", "Bader_charge_e": -0.24}], "atoms_within_3.5_Å_of_the_moving_H_xyz": "H 0.00 0.00 0.00; In -0.40 -1.63 0.15; O 2.10 0.18 -0.52; O 0.27 2.46 0.01; O -2.17 -0.69 -0.98; O 0.79 -1.10 2.17; In 1.10 1.74 -1.76; O -0.18 0.54 -2.79; Ga 1.63 2.49 1.21; Ga 0.53 0.39 3.22; Ga -1.97 -0.28 -2.75; O -1.71 -2.68 1.27; Ga 2.90 -1.12 -1.47; O -0.43 2.01 2.80", "imaginary_wavenumber_cm⁻¹": 165}, "end": {"hydrogen_is": "H on metal", "hydrogen": [{"nearest_O_Å": 2.488, "its_metals": "In at 1.84 Å (5 O)", "Bader_charge_e": -0.45}]}, "end_over_the_start_eV": {"r²SCAN": 0.46, "HSE06": 0.4, "DD-PBE0": 0.4, "HISS": 0.37, "HSE06, relaxed": 0.39}, "barrier_eV": {"r²SCAN": 1.01, "HSE06": 0.92, "DD-PBE0": 0.93, "HISS": 0.94, "HSE06, relaxed": 0.92}, "barrier's_range_across_methods": {"eV": 0.1, "percent_of_their_mean": 10}, "zero-point_change_eV": 0.02, "rates": {"100 °C": {"prefactor_THz": 3.2, "log10_of_the_rate_per_second": {"r²SCAN": -1.2, "HSE06": 0.1, "DD-PBE0": -0.1, "HISS": -0.2, "HSE06, relaxed": 0.1}, "range_in_decades": 1.3, "H's_rate_over_D's": 1.0}, "250 °C": {"prefactor_THz": 4.0, "log10_of_the_rate_per_second": {"r²SCAN": 2.8, "HSE06": 3.8, "DD-PBE0": 3.6, "HISS": 3.5, "HSE06, relaxed": 3.8}, "range_in_decades": 0.9, "H's_rate_over_D's": 1.1}, "400 °C": {"prefactor_THz": 4.5, "log10_of_the_rate_per_second": {"r²SCAN": 5.1, "HSE06": 5.8, "DD-PBE0": 5.7, "HISS": 5.6, "HSE06, relaxed": 5.8}, "range_in_decades": 0.7, "H's_rate_over_D's": 1.1}}}]}], "note_on_the_runs": "A run of rough relaxations has up to four, with the time of all and the steps of the longest.", "run_times": ["rough r²SCAN relaxations of a search, in our DFT code, 10 runs (181 atoms): 191 to 623 s each on 8 vCPUs (AMD EPYC).", "rough r²SCAN bands, with their saddles and descents, in our DFT code, 42 runs (181 atoms): 151 to 2,423 s each on 8 vCPUs (AMD EPYC, Intel Xeon).", "r²SCAN saddle search and single point, in our DFT code, 8 runs (181 atoms): 317 to 2,111 s each on 8 vCPUs (AMD EPYC, Intel Xeon).", "single points in HSE06, DD-PBE0, HISS, with the search for lower states, in our DFT code, 5 runs (181 atoms): 41 to 49 s each on one H100.", "HSE06 saddle search and single point, in our DFT code, 5 runs (181 atoms): 32 to 36 s each on one H200.", "r²SCAN relaxation and single point, in our DFT code, 7 runs (181 atoms): 250 to 647 s each on 8 vCPUs (AMD EPYC, Intel Xeon).", "single points in HSE06, DD-PBE0, HISS, with the search for lower states, in our DFT code, 9 runs (181 atoms): 39 to 68 s each on one H200.", "HSE06 relaxation and single point, in our DFT code, 5 runs (181 atoms): 23 to 36 s each on one H200.", "the whole cell's rough r²SCAN force constants, by finite differences, in our DFT code, 7 runs (181 atoms): 192 to 239 s each on one H200.", "HSE06 relaxation and single point, in our DFT code, 2 runs (181 atoms): 25 to 28 s each on one H100.", "the whole cell's rough r²SCAN force constants, by finite differences, in our DFT code, 3 runs (181 atoms): 207 to 252 s each on one H100.", "HSE06 saddle search and single point, in our DFT code (181 atoms): 32 s on one H100.", "single points in r²SCAN, HSE06, DD-PBE0, HISS, with the search for lower states, in our DFT code, 3 runs (181 atoms): 44 to 70 s each on one H100."]}